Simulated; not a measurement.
{"formula": "Ca4N2HBr", "space_group": "R-3m", "property": "band gap under pressure", "method": {"name": "r²SCAN, from cells of slightly less and more volume with the shape and atoms relaxed, at 0 K", "program": "dft", "known_error": "In our tests of r²SCAN on nine mostly stiff crystals without moments, the gap's dE/d ln V was on average 1.0 eV from the measured one and its dE/dP 7 meV per GPa, though a soft crystal's error per GPa can be many times that."}, "notes": ["The remaining notes are on the crystal's structure and ground state.", "The gap in r²SCAN is typically 20 to 30% too narrow, by our tests."], "caution": "Some of these results are doubtful; see the notes after them.", "structure": {"cell": {"a": 3.636, "c": 38.028}, "sites": [["Ca", "6c", 0, 0, 0.1079], ["Ca", "6c", 0, 0, 0.3768], ["N", "6c", 0, 0, 0.2576], ["H", "3a", 0, 0, 0], ["Br", "3b", 0, 0, 0.5]], "relaxed_in": "r²SCAN", "starting_structure": "a calculated one, made by putting other elements into a structure from the Materials Project or the Crystallography Open Database and relaxing it with the learned potential PET-OMat"}, "values": {"gap_slope_with_pressure_meV_per_GPa": -9.5, "gap_slope_with_log_volume_eV": 0.53, "least_direct_gap_slope_with_log_volume_eV": 0.53, "hydrostatic_bulk_modulus_GPa": 56.1}, "ground_state": {"method": "r²SCAN", "program": "dft", "energy_above_hull_meV_per_atom": 7, "band_gap_eV": 2.62, "magnetic_order": "none"}, "notes_on_the_results": {"notes": ["With 2% less and more volume (steps of 0.02 in ln V), and the shape and atoms relaxed, the pressure changes by +1.17 and −1.08 GPa, which is a bulk modulus of 56.1 GPa. Each 1% of volume changes a by 0.26% and c by 0.48%.", "The r²SCAN gap changes by −9 meV when squeezed and by +12 meV when stretched, so dE/d ln V is 0.53 eV and dE/dP is −9.5 meV per GPa.", "The gap stays direct, so the least direct gap has nearly the same slope.", "A slope of under 1 eV in the volume is within the method's error, so even its sign is unsure."]}, "run_times": {"this_property": ["r²SCAN relaxation in a fixed cell, 5 runs (8 atoms, 289 k-points): from 5 s (1 step) to 9 s (4 steps) on 4 vCPUs (AMD EPYC), summing to 34 s.", "r²SCAN single point with band energies, 3 runs (8 atoms, 100 k-points, bands at 21 k-points): 4 to 5 s each on 4 vCPUs (AMD EPYC), summing to 13 s.", "Together these used 3.1 vCPU-minutes."]}}